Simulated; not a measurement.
{"fragment": "NiCp(NO)", "formula": "NiC5H5NO", "covered_by": "N(CH3)2*, 3 in the cell, or 2.6 a nm²", "abbreviations": {"Cp": "cyclopentadienyl, C5H5"}, "face": "NiSi(111)", "about": "Part of a network of reactions for the thermal atomic layer deposition of NiSi on itself. The slab was cut from the crystal at rev-vdW-DF2's lattice (a = 5.156, b = 3.364, c = 5.600 Å), and is 8.2 Å thick, with its lowest 57% of atoms held and Ni and Si outermost. In rev-vdW-DF2 it had the lowest surface energy, by only 1 to 3%, of 39 endings of 9 low-index faces that aren't polar, each in its smallest cell, at chemical potentials midway between those of the film's equilibria with its two neighbouring solids. In rev-vdW-DF2's tests of this slab with Cl, CO and an adatom, a finer k-mesh than the energies' moved an energy of adsorption by up to 0.01 eV (0.8%), a wider cell (where the site was the same) by 0.009 eV (0.7%), and more held layers by 0.03 eV (2.3%), where the percentages are of those energies' mean size.", "method": "Plane-wave PAW DFT in our DFT code. rev-vdW-DF2 made the structures and vibrations, from starts that learned potentials proposed, and r²SCAN+rVV10, optB88-vdW and RPBE are single points on those structures. optB88-vdW is close kin to rev-vdW-DF2, so their agreement shows little. RPBE has no dispersion, so it binds large fragments too weakly, to the slab and to each other. A star marks what is adsorbed. Energies are electronic, with no zero-point energy unless they say so. PET-MAD ran with D3 dispersion. The slab is Ni42Si48, with its lowest 51 atoms held, in a cell of 1.16 nm² by 27.5 Å, with a dipole correction. Its k-mesh is 2×2 shifted for structures and 3×3 shifted for energies, which are extrapolated from a Gaussian smearing of 0.2 eV. Each energy had a search for lower electronic states. rev-vdW-DF2's also tested for a magnet, and the other methods have spin only where it found one. In a bond or a structure the slab's atoms are marked (s) and the layer's (l), and z is from the slab's highest atom under the layer alone. Atoms count as bonded within 1.22 times the sum of their covalent radii plus 0.1 Å, and hollows of different stacking aren't told apart. Wavenumbers are with the slab held still, so by the reduced mass the stretch of a bond to one of its atoms is too low, by up to about half where that atom is much the lighter. The layer is held still too, so the stretch of a heavy atom's bond to one of its light atoms can be several times too low. The layer's copies are spectators, and whatever the equation names is added to them. Every structure has that same count, which stay whole on the slab but are arranged anew, and its energy is taken against the layer alone, as its own search arranged it, which needn't be the lowest way. What is added can squeeze the spectators into the rest of a small cell, which can cost more than on a wide face at this coverage. Only a metal atom that is added, bare or in a complex, may bond to spectators, and not if one of its ligands is their like. Any other bond to one counts as another species, and so as another step. Whether such a layer would form, or last at a process's temperature, isn't tested here.", "the_layer_alone_in_rev-vdW-DF2": {"copies_by_their_bonds": {"N to 1 Si": 3}}, "known_errors": ["Against 9 binding energies of H, O and small molecules on Ru, Rh and Ir, derived from measurements, the mean absolute error was 0.33 eV (29% of the mean size) in rev-vdW-DF2, 0.49 (43%) in r²SCAN+rVV10, 0.33 (29%) in optB88-vdW and 0.29 (25%) in RPBE. In rev-vdW-DF2, all of them were too strong. RPBE's error is mostly that of NH₃ and two alkanes, which it binds too weakly or not at all. In rev-vdW-DF2, 7 differences between them of over 0.2 eV (0.61 on average) were 25% off, and 100% had the right sign. So rev-vdW-DF2 missed our pass mark (0.2 eV and 25%, with differences under 50% off and 85% right in sign). Trends between faces are barely tested. No measured case had a halogen, a precursor or a large ligand, or was on Mo or a compound.", "In all 26 whole reactions that were checked against tabulated enthalpies (of metal halides, carbonyls and RuO₄), all four methods put the way from the gaseous precursor to the film too far uphill, by a mean 1.6 to 1.9 eV a molecule (47% to 57% of the mean size). Their spread doesn't show this error, and how it's shared among the steps is unknown.", "That check is of clean faces. Among spectators only two values were checked, water's binding among O on Ru and CO's barrier to burning among O on Rh (with 0.44 of a layer, against the measured 0.5), and the mean absolute error was 0.18 eV (20% of the mean size) in rev-vdW-DF2, 0.33 (37%) in r²SCAN+rVV10, 0.18 (21%) in optB88-vdW and 0.27 (30%) in RPBE. These are too few for a pass.", "A lower arrangement may exist. A fragment that is no step's reactant has seldom had such a start.", "Of 161 random states and tops on covered faces, a search twice as long from another seed found one lower by over 0.1 eV for 29 (18%), by 1.12 eV at most, and only a higher one for 25. It found one for 1 of the 2 that had none.", "In 14 random cases with no spin in the narrower cells, VASP's r²SCAN+rVV10 gave the saddles' heights over their two ends within 0.008 eV of this program's on average (1.0% of their mean size), and 0.04 eV at worst."], "search": "The learned potential PET-MAD relaxed 56 starts, and then 32 changes to the lowest. The starts brought the free molecule down onto the layer or into a hole in it, or took its poses from the clean face, so a lower form may lie behind a barrier. Some were set aside, as it broke up (2 starts). Another learned potential relaxed the lowest again. DFT relaxed 6 of the proposed structures.", "reaction": "NiCp(NO)(g) → NiCp(NO)*", "its_energy_eV": {"covered": {"rev-vdW-DF2": -2.05, "r²SCAN+rVV10": -2.52, "optB88-vdW": -2.25, "RPBE": 0.2, "range": "2.72 eV, 155% of their mean size (0.47 eV without RPBE)", "signs": "differ, but only by RPBE's"}, "clean": {"rev-vdW-DF2": -2.77, "r²SCAN+rVV10": -3.27, "optB88-vdW": -2.86, "RPBE": -1.33}}, "rise_from_the_clean_face_eV": {"rev-vdW-DF2": 0.71, "r²SCAN+rVV10": 0.74, "optB88-vdW": 0.61, "RPBE": 1.52, "range": "0.91 eV, 102% of their mean size (0.13 eV without RPBE)", "signs": "agree"}, "entrance": "PET-MAD pressed the molecule through the layer onto the slab and lifted it off in several ways, and DFT relaxed only the highest point of the lowest one or two, with the height of its centre held and springs that keep its bonds from stretching far, which can raise it. A point whose layer then moved by over 0.8 Å is passed over, so the easiest way in may be lower. It lay 5.5 Å from the slab, and at -0.21 eV against the free molecule in rev-vdW-DF2. So no clear barrier over the gas was seen, but the potential may hide one further in. The layer moved by up to 0.6 Å in that relaxation, so a point further in may lie higher.", "in_rev-vdW-DF2": {"bonded": "Ni to 2 Si; N to 1 Ni and 1 Si; O to 1 Si", "bonded_on_the_clean_face": "Ni to 1 Ni and 2 Si; N to 2 Si; O to 1 Si", "bonds_to_the_slab_Å": {"Ni1–Si(s)": [2.28, 2.46], "N12–Si(s)": [1.78], "N12–Ni(s)": [2.16], "O13–Si(s)": [1.71]}, "own_bonds_Å": {"Ni1–C2": 2.25, "Ni1–C4": 2.16, "C2–C4": 1.42, "Ni1–C6": 2.06, "C4–C6": 1.44, "Ni1–C8": 2.12, "C6–C8": 1.43, "Ni1–C10": 2.24, "C2–C10": 1.42, "C8–C10": 1.43, "Ni1–N12": 1.91, "N12–O13": 1.49}, "bader_charge_e": -1.92, "bader_charges_e": {"Ni1": 0.29, "C2": -0.08, "C4": -0.1, "C6": -0.12, "C8": -0.11, "C10": -0.1, "N12": -0.96, "O13": -0.99}, "work_function_eV": {"the_layer_alone": 3.89, "with_it": 3.81}, "to_the_nearest_spectators_Å": ["H11–H(l) 2.19", "H11–H(l) 2.39", "O13–H(l) 2.44"], "structure_Å": "Ni1 0.00 0.00 1.44; C2 0.24 0.84 3.51; H3 0.39 1.90 3.72; C4 1.27 -0.09 3.19; H5 2.33 0.12 3.16; C6 0.64 -1.34 2.87; H7 1.14 -2.26 2.60; C8 -0.78 -1.17 3.03; H9 -1.53 -1.94 2.89; C10 -1.01 0.18 3.43; H11 -1.98 0.63 3.62; N12 -0.03 1.54 0.32; O13 0.77 2.68 0.85; Si(s) -1.36 -1.23 -0.20; Si(s) 1.66 -0.43 -0.07; Ni(s) 0.91 1.17 -1.58; Si(s) -1.42 2.09 -0.67; Si(s) 1.94 2.84 -0.39; H(l) -3.61 0.34 2.18; H(l) -2.87 2.85 3.57; H(l) 1.28 4.89 1.75"}, "doubts": ["Some of these results are doubtful; see the notes after them."], "notes_on_the_results": {"doubts": ["In rev-vdW-DF2 2 of 6 starts of NiCp(NO)* didn't stay as they were. The lowest of those became NiCpN* + O*, 2.40 eV below the given state, which may be short-lived."]}, "run_times": ["a search for a fragment's layers with the learned potential PET-MAD (162 atoms): 6,460 s on 16 vCPUs (AMD EPYC).", "anneals by molecular dynamics, and relaxations with a learned potential, and not DFT (117 atoms): 95 s on one shared H100.", "relaxations with a learned potential, and not DFT, 2 runs (117 to 130 atoms): 1 to 3 s each on one shared H100.", "rev-vdW-DF2 relaxation of a slab in our DFT code, 11 runs (117 to 130 atoms): 111 to 2,069 s each on 16 vCPUs (AMD EPYC, Intel Xeon).", "rev-vdW-DF2 single point on a slab in our DFT code, with a search for lower electronic states, 7 runs (117 to 130 atoms): 34 to 736 s each on 16 vCPUs (AMD EPYC, Intel Xeon).", "a search for a fragment's poses with the learned potential PET-MAD (103 atoms): 1,452 s on 16 vCPUs (AMD EPYC).", "a search for a fragment's poses among spectators with the learned potential PET-MAD (130 atoms): 1,362 s on 16 vCPUs (AMD EPYC).", "r²SCAN+rVV10 single point on a slab in our DFT code, with a search for lower electronic states, 4 runs (117 to 130 atoms): 160 to 473 s each on 16 vCPUs (AMD EPYC, Intel Xeon).", "optB88-vdW single point on a slab in our DFT code, with a search for lower electronic states, 4 runs (117 to 130 atoms): 54 to 196 s each on 16 vCPUs (AMD EPYC, Intel Xeon).", "RPBE single point on a slab in our DFT code, with a search for lower electronic states, 4 runs (117 to 130 atoms): 42 to 218 s each on 16 vCPUs (AMD EPYC, Intel Xeon).", "rev-vdW-DF2 force constants of an adsorbate by finite differences in our DFT code, 3 runs (130 atoms): 404 to 546 s each on 16 vCPUs (AMD EPYC).", "rev-vdW-DF2 relaxation with a molecule's height held in our DFT code, with the learned potential PET-MAD choosing the steps, 2 runs (130 atoms): 236 to 377 s each on 16 vCPUs (AMD EPYC)."]}